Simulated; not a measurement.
{"formula": "Rb2O2", "space_group": "Immm", "property": "phonon spectrum", "method": {"name": "harmonic phonons by finite displacements in r²SCAN", "program": "The DFT code for the forces and phonopy 4.13 for the dynamical matrices, with our own scripts for the force constants, their interpolation and the sums", "known_error": "In our tests of r²SCAN on insulators without moments, the highest optical frequency at Γ, without any longitudinal shift, was typically 1.3% from the measured one (91 crystals) and the entropy at 298 K 1.2% (62), with nine in ten within about 6 and 4%, but one soft polar mode was 30% too low. Those tests had phonopy's usual interpolation, and not this one, which hasn't been tested against measurement. It's least sure for the softest sound waves, which it can make too stiff or too soft, and so for the displacements, above all in layers, chains or molecules."}, "notes": ["The force constants are from frozen waves at 12 distinct wavevectors, on a superlattice that is at least 14 Å across.", "The LO–TO splitting is from Born charges and ε∞ found by perturbation theory with r²SCAN.", "The sums over the modes are given whether or not the crystal survives to each temperature, and leave out anharmonicity and thermal expansion.", "An instability between the calculated wavevectors could be missed, as could a weak one to a uniform strain.", "The Debye temperature is that of a Debye spectrum with the same mean frequency, and can lie far from the usual one, which rests on the sound waves.", "Wavevectors q are in the reciprocal axes of the conventional cell.", "The remaining notes are on the crystal's structure and ground state.", "The gap in r²SCAN is typically 20 to 30% too narrow, by our tests."], "values": {"has_imaginary_modes": false, "highest_frequency_cm-1": 828, "optical_frequencies_at_gamma_cm-1": [91, 102, 117, 182, 184, 195, 206, 275, 828], "frequencies_at_zone_boundary_cm-1": {"q = (0, 1/2, 1/2)": [38, 56, 87, 94, 95, 117, 180, 181, 203, 253, 277, 827], "q = (0, 0, 1)": [50, 56, 58, 77, 122, 141, 172, 172, 200, 259, 280, 826], "q = (1/2, 1/2, 0)": [63, 74, 76, 90, 101, 128, 177, 182, 192, 261, 283, 826], "q = (1/2, 0, 1/2)": [66, 76, 89, 97, 103, 118, 171, 186, 188, 251, 283, 826]}, "dispersion_cm-1": {"(ζ, 0, 0)": {"ζ = 0": [0, 0, 0, 91, 102, 117, 182, 184, 195, 275, 302, 828], "ζ = 1/4*": [31, 35, 64, 91, 99, 117, 182, 185, 187, 280, 291, 827], "ζ = 1/2": [73, 77, 80, 86, 107, 117, 171, 187, 188, 260, 283, 826], "ζ = 3/4*": [61, 64, 87, 95, 111, 131, 169, 179, 222, 229, 281, 826], "ζ = 1": [50, 56, 58, 77, 122, 141, 172, 172, 200, 259, 280, 826]}, "(0, ζ, 0)": {"ζ = 0": [0, 0, 0, 91, 102, 117, 182, 195, 206, 273, 275, 828], "ζ = 1/4*": [22, 23, 50, 90, 98, 120, 181, 200, 206, 261, 275, 828], "ζ = 1/2": [41, 43, 85, 85, 93, 128, 178, 203, 218, 231, 277, 827], "ζ = 3/4*": [54, 54, 64, 79, 118, 137, 174, 192, 200, 245, 280, 827], "ζ = 1": [50, 56, 58, 77, 122, 141, 172, 172, 200, 259, 280, 826]}, "(0, 0, ζ)": {"ζ = 0": [0, 0, 0, 91, 102, 117, 182, 184, 206, 275, 289, 828], "ζ = 1/4*": [15, 18, 43, 91, 105, 113, 179, 184, 205, 276, 286, 828], "ζ = 1/2": [32, 35, 73, 89, 110, 113, 174, 182, 203, 277, 277, 827], "ζ = 3/4*": [46, 49, 65, 83, 120, 130, 170, 177, 201, 265, 279, 827], "ζ = 1": [50, 56, 58, 77, 122, 141, 172, 172, 200, 259, 280, 826]}}, "density_of_states": {"bin_width_cm-1": 50, "percent_of_modes": [5, 29, 16, 20, 8, 13, 0, 0, 0, 0, 0, 0, 0, 0, 0, 0, 8]}, "mean_frequency_cm-1": 203, "mean_frequency_by_element_cm-1": {"Rb": 93, "O": 313}, "debye_temperature_of_the_mean_frequency_K": 389, "widest_gap_cm-1": 524, "branch_groups": [{"branches": 6, "range_cm-1": [0, 141], "kinetic_energy_percent": {"Rb": 94}}, {"branches": 5, "range_cm-1": [169, 302], "kinetic_energy_percent": {"O": 93}}, {"branches": 1, "range_cm-1": [826, 828], "kinetic_energy_percent": {"O": 100}}], "zero_point_energy_meV_per_atom": 37.7, "vibrational_free_energy_meV_per_atom": {"50 K": 37, "100 K": 32, "200 K": 11, "298 K": -21, "600 K": -159, "1000 K": -400}, "vibrational_entropy_J_per_K_mol_atoms": {"50 K": 5.1, "100 K": 13.7, "200 K": 26.5, "298 K": 35.1, "600 K": 51.5, "1000 K": 63.9}, "isochoric_heat_capacity_J_per_K_mol_atoms": {"50 K": 8.7, "100 K": 15.8, "200 K": 20.7, "298 K": 22.4, "600 K": 24.1, "1000 K": 24.6}, "isochoric_specific_heat_at_298_K_J_per_g_K": 0.441, "mean_on_site_force_constant_N_per_m": {"Rb": 51, "O": 144}, "rms_displacement_along_one_axis_at_298_K_Å": {"Rb": 0.135, "O": 0.14}, "rms_displacement_along_one_axis_at_0_K_Å": {"Rb": 0.05, "O": 0.072}, "rms_displacement_by_axis_at_298_K_Å": {"Rb": {"a": 0.141, "b": 0.133, "c": 0.132}, "O": {"a": 0.139, "b": 0.123, "c": 0.156}}}, "measured": ["The measured highest Raman-active phonon that isn't an LO mode is 782 cm⁻¹, by Raman scattering (quoted by Tian et al., arXiv:1901.06784, 2019).", "A measured frequency includes anharmonicity, which a harmonic one leaves out, and a mode that the measurement doesn't see can lie higher.", "Measured: highest zone-centre phonon 782 cm⁻¹ (powder, Raman)."], "structure": {"cell": {"a": 4.178, "b": 5.993, "c": 7.061}, "sites": [["Rb", "4i", 0, 0, 0.2561], ["O", "4g", 0, 0.3744, 0]], "relaxed_in": "r²SCAN", "starting_structure": "a calculated one from the Materials Project"}, "ground_state": {"method": "r²SCAN", "program": "dft", "energy_above_hull_meV_per_atom": 0, "magnetic_order": "none"}, "notes_on_the_results": {"notes": ["For the interpolation, each force constant, apart from the dipoles' part, which is summed by Ewald's method, is shared among its pair's periodic images, with weights that fall as the seventh power of their distance, and the shares are then adjusted to meet Born and Huang's conditions of rotational invariance and zero stress. That leaves the modes at the superlattice's own wavevectors as they were calculated.", "The optical frequencies at Γ are without the shift of the longitudinal modes, which takes none above the highest.", "The zone's boundary is listed only where a wave doubles the cell. The softest mode there has 84% of its kinetic energy on Rb and 16% on O, and moves the atoms mostly along a.", "The dispersion's lines are in the reciprocal axes of the conventional cell, and run from Γ up to the wave that doubles the primitive cell. A point with * is interpolated, which is least sure for the lowest branches, and can make a real mode imaginary, or an imaginary one real. At ζ = 0 the longitudinal modes have their shift for that direction."]}, "run_times": {"this_property": ["r²SCAN single point, 7 runs (4 atoms, 512 k-points): 12 to 21 s each on 4 vCPUs (AMD EPYC), summing to 2.0 min.", "r²SCAN single point, 38 runs: from 8 s (8 atoms, 256 k-points) to 18 s (16 atoms, 128 k-points) on 16 vCPUs (AMD EPYC), summing to 8.2 min.", "r²SCAN DFPT permittivity and Born charges with their ground state (4 atoms, 192 k-points, further k-points of its own for the field's response): 15 s on 4 vCPUs (AMD EPYC).", "phonopy, phonon spectrum and thermal properties from given force constants (4 atoms): 1 s on 4 vCPUs (Intel Xeon).", "phonopy, phonon spectrum and thermal properties from given force constants (4 atoms): 3 s on 1 vCPU (Intel Xeon).", "phonopy, phonon density of states from given force constants (4 atoms): 1 s on 1 vCPU (Intel Xeon).", "phonopy, phonon dispersion from given force constants (4 atoms): 1 s on 1 vCPU (Intel Xeon).", "Together these used 2.3 vCPU-hours."]}}